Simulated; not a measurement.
{"formula": "NaPaI4", "space_group": "C2/m", "property": "effective masses", "method": {"name": "r²SCAN+rVV10 without spin–orbit coupling or phonons, as the bare bands' conductivity masses, averaged over each edge's carriers at 300 K", "program": "The DFT code and BoltzTraP2 26.3.1", "known_error": "We have no test on magnets or on bands as narrow as its holes', whose masses depend strongly on the functional, and whose real carriers often hop as small polarons."}, "notes": ["The layers lie in the bc plane.", "A carrier's mass is the harmonic mean over directions.", "The distance to the next band is the least at one k-point, among the states within 0.1 eV of the edge.", "A density-of-states mass is that of one band with both spins which would hold as many carriers.", "The moments are held in their order, which a real crystal may have lost at 300 K. Another order, even of nearly the same energy, can halve or double a heavy mass.", "Values are capped at 50 mₑ. A heavier mass is only rough, and the interpolation's noise can make it far too light.", "In reality an actinide's 5f bands are much changed by spin–orbit coupling and by correlation, which are left out, so the figures for any edge that is made of them are only a rough guide.", "Coordinates of k are in the reciprocal axes of the conventional cell.", "The remaining notes are on the crystal's structure and ground state.", "Few compounds of Pa have been made, so a missing competing phase is likelier than usual.", "A partly filled 5f shell has several states in r²SCAN, and a calculation can end in one that is up to 0.1 eV per atom above the lowest, with another gap and another ranking of the magnetic orders.", "r²SCAN puts the filled 5f levels of protactinium too high and the empty ones too low, so the real gap may be much wider than r²SCAN's, as it was by 1.5 to 2 eV in our tests of three dioxides.", "With spin–orbit coupling a gap in r²SCAN+rVV10 is usually too narrow, so it needn't be nearer the real one than the gap without.", "r²SCAN+rVV10 can choose the wrong magnetic order, or give one to a crystal that really has none."], "caution": "Some of these results are doubtful; see the notes after them.", "values": {"electron_mass_mₑ": 2.8, "electron_masses_by_direction_mₑ": {"along b": 1.2, "at 12° from the normal to the ab plane": 6.3, "at 12° from a": 11}, "electron_mass_within_layers_mₑ": 2.0, "electron_density_of_states_mass_mₑ": 3.0, "effective_density_of_conduction_states_at_300_K_per_cm3": 1.3e+20, "conduction_bottom_at": "zone-boundary point k = (0, 0, 0.5)", "distance_to_the_next_conduction_band_of_its_spin_eV": 0.0, "distance_to_the_conduction_bottom_of_the_other_spin_eV": 0.22, "hole_mass_mₑ": 5.1, "hole_masses_by_direction_mₑ": {"along b": 1.7, "at 12° from c": "over 50", "at 12° from the normal to the bc plane": "over 50"}, "hole_mass_within_layers_mₑ": 3.4, "hole_density_of_states_mass_mₑ": 7.1, "effective_density_of_valence_states_at_300_K_per_cm3": 4.8e+20, "valence_top_at": "zone-boundary point k = (0.5, 0.5, 0)", "distance_to_the_next_valence_band_of_its_spin_eV": 0.04, "distance_to_the_valence_top_of_the_other_spin_eV": 2.34}, "structure": {"cell": {"a": 16.019, "b": 4.229, "c": 7.879, "beta": 117.39}, "sites": [["Na", "2a", 0, 0, 0], ["Pa", "2d", 0, 0.5, 0.5], ["I", "4i", 0.1342, 0, 0.7946], ["I", "4i", 0.3735, 0, 0.6991]], "relaxed_in": "r²SCAN+rVV10", "starting_structure": "a calculated one from the Alexandria database"}, "ground_state": {"method": "r²SCAN+rVV10", "program": "dft", "energy_above_hull_meV_per_atom": 48, "magnetic_order": "ferromagnetic", "kind_of_order_is_decided_in_this_method": false}, "notes_on_the_results": {"notes": ["Holes, whose edge lies at the zone-boundary point k = (0.5, 0.5, 0): 1.71 mₑ along b, 370 at 12° from c and 810 at 12° from the normal to the bc plane, with a harmonic mean of 5.09. Within the layers the mass runs from 1.71 mₑ along b to 380 along c, with a harmonic mean of 3.40, or 3.30 with the heavier counted as 50. Their density-of-states mass, that of one band with both spins which would hold as many carriers as all their valleys do, is 7.15 mₑ. At the edge's own wavevector, the next band of its spin lies 0.10 eV lower. Among the states within 0.1 eV of the edge, that vertical distance falls to about 0.04 eV. The other spin's edge lies about 2.34 eV lower.", "HSE06 puts the conduction bottom at zone-boundary point k = (0.5, 0.5, −0.5), so the electrons' masses may differ from these.", "The remaining notes are on the crystal's structure and ground state.", "The ground state's moments on protactinium are the spins alone, without the orbital moments that spin–orbit coupling brings. The real moments on protactinium, and their order, may be quite different, or they may vanish.", "The magnetic order is undecided, since the lowest states are too close to rank with confidence."]}, "run_times": {"this_property": ["r²SCAN+rVV10 single point with band energies, 5 runs (6 atoms, 240 k-points, spin-polarised): from 15 s to 42 s (both of those: bands at 320 k-points) on 16 vCPUs, summing to 2.3 min.", "BoltzTraP2, band interpolation and Boltzmann transport (6 atoms, 8 bands, 587 irreducible k-points): 16 s on 4 vCPUs (Intel Xeon).", "Together these used 38 vCPU-minutes."]}}